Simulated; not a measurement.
{"formula": "Sr3Pa2ZrN6", "space_group": "C2/m", "property": "optical response and colour of a metal", "method": {"name": "r²SCAN", "program": "dft", "known_error": "In our tests on 21 metals, its reflectance near 633 nm missed the measured one by 4 percentage points in the median, but by 19 to 28 in copper, TiN and AuAl₂, and in an earlier test by 38 in VN."}, "notes": ["The spectrum is that of independent particles, without local fields or spin–orbit coupling. The free electrons' damping isn't calculated, but taken as 0.1 eV. The transitions between bands are smeared by 0.1 eV, and their lifetimes, which would smooth peaks and dips, are left out.", "A reflectance is a flat surface's at normal incidence, and the colour is that of its mirror reflection in daylight. They and ε are means over polarisations. The film is free-standing and has that mean ε, and the sunlight is AM1.5G. The sphere is far smaller than the wavelength, and a value for a range is a mean over photon energy. The dip is the lowest clear local minimum from 390 to 750 nm, and its place is only rough.", "Correlation, which makes the electrons of a narrow f band heavier, is left out, so the real plasma energies are probably lower. r²SCAN misplaces the f levels of Pa, so the transitions from or to them are unreliable.", "The lowest plasmon is taken as the first energy at which ε₁ rises through zero with an ε₂ under 2, or under 5 if that zero is sharp. The strongest peak of energy loss can lie far higher.", "The remaining notes are on the crystal's structure and ground state.", "Few compounds of Pa have been made, so a missing competing phase is likelier than usual.", "DFT can miss strong correlation in the 5f bands of protactinium, so the real states at the Fermi level may be quite different."], "structure": {"cell": {"a": 6.098, "b": 10.561, "c": 6.292, "beta": 108.8}, "sites": [["Sr", "2a", 0, 0, 0], ["Sr", "4g", 0, 0.3364, 0], ["Pa", "4h", 0, 0.1669, 0.5], ["Zr", "2d", 0, 0.5, 0.5], ["N", "4i", 0.234, 0, 0.6975], ["N", "8j", 0.2313, 0.3343, 0.6971]], "relaxed_in": "r²SCAN", "starting_structure": "a calculated one from the Alexandria database"}, "values": {"unscreened_plasma_energy_of_free_electrons_eV": 2.73, "least_unscreened_plasma_energy_over_polarisations_eV": 2.26, "polarisation_of_plasmon_and_onset": "in the direction in which the crystal conducts best", "lowest_plasmon_eV": 1.68, "interband_onset_eV": null, "width_of_clear_window_above_plasmon_eV": 0.0, "reflectance_percent": {"450 nm": 22, "550 nm": 19, "633 nm": 17, "650 nm": 15}, "permittivity_at_633_nm": {"ε1": 5.0, "ε2": 2.4}, "dip_in_reflectance": {"wavelength_nm": 670, "reflectance_percent": 15}, "interband_ε2": {"0.5 eV": 11, "0.75 eV": 6.3, "1 eV": 8.3, "1.25 eV": 4.8, "1.5 eV": 3.3, "2 eV": 2.6, "3 eV": 3.7, "5 eV": 6.5}, "colour_CIELAB": {"L*": 51, "a*": -3, "b*": -5, "C*": 6}, "sunlight_absorbed_by_an_opaque_piece_percent": 69, "daylight_through_a_10_nm_film_percent": 69, "width_of_hyperbolic_range_eV": 0.0, "absorption_of_a_small_sphere_in_water_um2_per_um3": {"400 to 700 nm": 9.4, "700 to 1350 nm": 17}, "mean_interband_ε2_from_800_to_2500_nm": 6.1}, "ground_state": {"method": "r²SCAN", "program": "dft", "energy_above_hull_meV_per_atom": 34, "magnetic_order": "none"}, "notes_on_the_results": {"notes": ["The free electrons' plasma energy is 2.73 eV (3.4 perpendicular to the ab plane, 2.4 along a and 2.3 along b). The plasmon is given for light polarised in the direction in which the crystal conducts best. With the transitions between bands, the lowest plasmon lies at 1.68 eV, where that polarisation's ε₁ rises through zero and ε₂, with the free electrons' part, is 2.0.", "Up to 8 eV, the mean ε₂ of the transitions between bands has local peaks of 3.9 at 2.7 eV and 6.5 at 5.1 eV. For light polarised in the direction in which the crystal conducts best, the ε₂ of the transitions between bands is already over 1 at 0.3 eV, the lowest energy that is looked at, so no onset is given. It is over 1 at the plasmon, so no clear window, in which it would stay under 1, opens there.", "At 633 nm, by axis, ε is 1.9 + 1.2i nearly perpendicular to the ab plane, 6.5 + 2.9i at 4° from a and 6.5 + 3.2i along b. Depending on the polarisation, the reflectance runs from 6 to 22%, a contrast of 17 points by the unrounded values.", "Between 0.5 and 5 eV, a small sphere of it in water absorbs with its most prominent peak at 1.33 eV, where its cross-section for each volume is 26 μm² per μm³ and ε is −3.0 + 2.9i for the polarisation that absorbs most. By 5 eV that cross-section has risen further, to 32. The sphere's plasmon needs ε₁ near −3.5 and a small ε₂.", "From 0.75 eV to 1.68 eV, ε₁ is negative for one polarisation and positive for another. But to count as hyperbolic it has to be larger in size than ε₂ in both, and no such range is 0.05 eV wide. Within that stretch it comes nearest at 1.44 eV, where ε is −1.8 + 2.4i perpendicular to the ab plane and 2.8 + 3.9i along b."]}, "run_times": {"this_property": ["r²SCAN single point with independent-particle optics (12 atoms, 288 k-points, 153 bands, k·p interpolation between the k-points): 1.8 min on 16 vCPUs (Intel Xeon)."]}}